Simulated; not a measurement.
{"formula": "Tl2AgNp3S8", "space_group": "Cm", "property": "Mössbauer parameters", "of": {"nucleus": "237Np"}, "method": {"name": "r²SCAN+rVV10", "program": "dft", "known_error": "In our tests its isomer shifts missed 6 measured ones by 6 mm/s on average, of a range of 92."}, "notes": ["The parameters are for atoms at rest. They are calculated with harder PAW data than usual. Velocities are for the γ ray of 59.54 keV. The coupling is eQVzz, for the ground level's tabulated quadrupole moment Q of +3886 mb (Stone, IAEA, INDC(NDS)-0833, 2021). A site's number counts its element's sites in the structure's order.", "The isomer shift is against NpAl₂, from the density at the nucleus by a straight line that is fitted to the measured shifts of 6 sites. So few sites, of which only one is in a metal, make the known error itself unsure. The one of Np(VI) was missed by 16 mm/s when it was left out of the fit. We haven't compared this nucleus's calculated couplings with measured ones.", "Spin–orbit coupling is left out, which can move the gradients at and beside Tl and Np. In our tests it moved some heavy elements' by next to nothing, and Bi's in Bi₂Se₃ by over half.", "The gradients are those of the magnetic state, whose order, uneven filling of the orbitals or slight distortion can give a site a gradient or an asymmetry that the structure's symmetry forbids.", "The remaining notes are on the crystal's structure and ground state.", "A partly filled 5f shell has several states in r²SCAN, and a calculation can end in one that is up to 0.1 eV per atom above the lowest, with another gap and another ranking of the magnetic orders. An order of the 5f electrons can distort a crystal far more here than it really does: in our tests it strained a cubic one by 3.5%.", "The ground state's moments on neptunium are the spins alone, without the orbital moments that spin–orbit coupling brings. The real moments on neptunium, and their order, may be quite different, or they may vanish.", "r²SCAN puts the filled 5f levels of neptunium too high and the empty ones too low, so the real gap may be much wider than r²SCAN's.", "The ground state's band edges weren't searched for again with spin–orbit coupling, so its gap with that may be too wide. The ground state's two gaps alone don't show whether spin–orbit coupling has inverted the bands.", "r²SCAN+rVV10 can choose the wrong magnetic order, or give one to a crystal that really has none."], "caution": "The crystal's structure or ground state is in some doubt; see the notes after the results.", "values": {"sites": {"Np1": {"isomer_shift_mm_per_s": -4, "quadrupole_coupling_mm_per_s": null}, "Np2": {"isomer_shift_mm_per_s": -5, "quadrupole_coupling_mm_per_s": null}}, "mean_isomer_shift_mm_per_s": -5}, "structure": {"cell": {"a": 13.904, "b": 7.78, "c": 7.634, "beta": 106.74}, "sites": [["Tl", "2a", 0, 0, 0], ["Tl", "2a", 0.3426, 0, 0.9982], ["Ag", "2a", 0.4527, 0, 0.5101], ["Np", "2a", 0.9301, 0, 0.4852], ["Np", "4b", 0.1809, 0.2518, 0.4771], ["S", "2a", 0.1283, 0, 0.6807], ["S", "2a", 0.2059, 0, 0.258], ["S", "2a", 0.6541, 0, 0.6915], ["S", "2a", 0.7376, 0, 0.2795], ["S", "4b", 0.3772, 0.2385, 0.6696], ["S", "4b", 0.4823, 0.2477, 0.2879]], "relaxed_in": "r²SCAN+rVV10", "starting_structure": "a calculated one from the Alexandria database"}, "ground_state": {"method": "r²SCAN+rVV10", "program": "dft", "energy_above_hull_meV_per_atom": 120, "magnetic_order": "antiferromagnetic", "kind_of_order_is_decided_in_this_method": false}, "notes_on_the_results": {"notes": ["At Np1 the calculation gives a quadrupole coupling eQVzz of +44.50 mm/s, from Vzz = +22.7 at 62° to its shortest bond (to S) and η = 0.06, with Vzz in 10²¹ V/m².", "At Np2 the calculation gives a quadrupole coupling eQVzz of −27.78 mm/s, from Vzz = −14.2 at 43° to its shortest bond (to S) and η = 0.48, with Vzz in 10²¹ V/m².", "No quadrupole coupling is given as a value, since the f shell may be partly filled, and this calculation can't be relied on for which of its orbitals are filled.", "No hyperfine field is given, since at Np it usually comes mostly from the 5f electrons' orbital moment, which needs spin–orbit coupling.", "The remaining notes are on the crystal's structure and ground state.", "The crystal's relaxation began in space group R3m with 14 atoms in the primitive cell, and didn't keep that symmetry.", "The magnetic order is undecided, since a start with parallel spins from this structure ends lower.", "Relaxed from the crystal's structure, a start with parallel spins ends as low or lower, so the magnetic order is in doubt."]}, "run_times": {"this_property": ["r²SCAN+rVV10 single point with electric field gradients, with its SCF unconverged (28 atoms, 60 k-points, spin-polarised, 800 eV cutoff): 75 min on 16 vCPUs (Intel Xeon).", "r²SCAN+rVV10 single point with electric field gradients (28 atoms, 60 k-points, spin-polarised, 800 eV cutoff): 59 min on 32 vCPUs (Intel Xeon).", "Together these used 52 vCPU-hours."]}}